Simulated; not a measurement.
{"property": "how strain changes a point defect's energies", "host": "C11b MoSi2", "formula": "MoSi2", "defect": "Al on a site of Mo", "symbol": "Al_Mo", "method": "Plane-wave PAW DFT, in a supercell of 108 sites with 6×6×4 k-points, Methfessel–Paxton smearing of 0.2 eV and the defect's own symmetry, at 0 K and without vibrations, dispersion or spin–orbit coupling. It started on that site and was rattled and relaxed, and no other site was searched. PBEsol relaxed the atoms to 0.005 eV/Å without strain, and to 0.01 at each strain of the series. r²SCAN and RPBE each moved the atoms again, without strain. Each method has its own lattice and elastic constants, and its cutoff's middle is 390 eV in PBEsol, 450 eV in r²SCAN and 390 eV in RPBE. Each relaxed cell was searched for lower electronic states of that symmetry. A strained one starts from the unstrained structure and magnetic order, so another form may come lower under strain. Dipoles come from the stress less the perfect supercell's, averaged over the defect's own symmetry.", "known_error": "On about 4×4×4 k-points the main method (PBEsol, or RPBE in Fe, Co and Ni) missed 63 measured volumes of solutes and vacancies in elemental metals by just over 25% of their mean size on average, with every clear sign right, which narrowly fails a mark that was set beforehand. It was worst in iron and for both vacancies that were checked, whose contractions came out about twice the measured ones. No compound was checked. The series' departures from straight lines depend on the k-mesh, and are unsure.", "definitions": "Strain and stress are positive in tension. The conventional cell's a lies along x and its b in the plane of x and y, and tensors are listed as xx, yy, zz, yz, xz and xy. The elastic dipole is minus the formation energy's slope in the strain, with the atoms' chemical potentials fixed. The relaxation volume is that energy's slope in the pressure, where 1 Å³ is 6.24 meV/GPa. It's the crystal's change of volume at a fixed number of sites. An atom's listed neighbours are only its nearest, and may leave out bonds that are over about a tenth longer. Under biaxial strain the crystal is a film on the named plane with a free face, and under uniaxial stress a bar along the named direction with free sides, both by linear elasticity.", "notes": ["In this host the slopes under biaxial strain or uniaxial stress may depend on the k-mesh. In three of eight repeats on a finer k-mesh in non-cubic metals, a single defect's slope under biaxial strain or uniaxial stress moved by 12 to 17%, while its volume held."], "host_crystal": {"space_group": "I4/mmm", "a_b_c_Å": {"PBEsol": [3.19, 3.19, 7.82], "r²SCAN": [3.202, 3.202, 7.818], "RPBE": [3.231, 3.231, 7.904]}, "volume_per_atom_Å3": {"PBEsol": 13.27, "r²SCAN": 13.36, "RPBE": 13.75}, "bulk_modulus_GPa": {"PBEsol": 219, "r²SCAN": 218, "RPBE": 198}, "elastic_constants_in_PBEsol_GPa": {"C11": 416, "C12": 121, "C13": 95, "C33": 523, "C44": 206, "C66": 201}}, "structure_in_PBEsol": {"point_group_within_0.04_Å": "4/mmm", "in_words": "One Al has 10 Si at 2.64 to 2.67 Å, and lies on a site of Mo, which in the perfect crystal has 10 neighbours at a mean 2.60 Å.", "nearest_atoms_Å": ["Al 0.00 0.00 0.00", "Si 0.00 0.00 2.64", "Si 0.00 0.00 -2.64", "Si 1.64 -1.64 -1.31", "Si 1.64 -1.64 1.31", "Si -1.64 1.64 -1.31", "Si -1.64 1.64 1.31", "Si -1.64 -1.64 -1.31", "Si -1.64 -1.64 1.31", "Si 1.64 1.64 -1.31", "Si 1.64 1.64 1.31"]}, "Bader_charges_and_volumes_in_PBEsol": "Al +1.81 e and 6.4 Å³; the perfect host's Mo +0.04 e and 14.7 Å³; the perfect host's Si -0.02 e and 12.6 Å³", "elastic_dipole_eV": {"PBEsol": [6.3, 6.3, 1.2, 0.0, 0.0, 0.0], "r²SCAN": [6.1, 6.1, 0.3, 0.0, 0.0, 0.0], "RPBE": [6.2, 6.2, 1.2, 0.0, 0.0, 0.0]}, "relaxation_volume_Å3": {"PBEsol": 3.6, "r²SCAN": 3.3, "RPBE": 3.9}, "slopes_of_the_formation_energy": {"meV_per_%_of_biaxial_strain": {"(0 0 1)": {"PBEsol": -122, "r²SCAN": -122, "RPBE": -120}}, "meV_per_%_of_strain_under_uniaxial_stress": {"[1 0 0]": {"PBEsol": -45, "r²SCAN": -46, "RPBE": -45}}}, "agreement_of_the_methods": "Each of the defect's volumes and slopes has 3 methods. Of the 3 that aren't close to zero, they agree on every sign, and their range is a median 2% of the largest size.", "series_in_PBEsol": {"hydrostatic_pressure": {"volume_change_%": [-1.5, 0.0, 1.5], "pressure_GPa": [3.39, 0.0, -3.16], "defect": {"change_in_formation_energy_meV": [70, 0, -76], "mean_distance_from_Al_to_its_10_nearest_Si_Å": [2.645, 2.661, 2.679]}}, "biaxial_strain_on_(0 0 1)": {"strain_%": [-2.0, -1.0, 0.0, 1.0, 2.0], "stress_GPa": [-10.84, -5.22, 0.0, 4.82, 9.27], "volume_change_per_unit_strain": 1.64, "defect": {"change_in_formation_energy_meV": [162, 101, 0, -145, -334], "mean_distance_from_Al_to_its_10_nearest_Si_Å": [2.626, 2.643, 2.661, 2.68, 2.699]}}, "uniaxial_stress_along_[1 0 0]": {"strain_%": [-1.0, 0.0, 1.0], "stress_GPa": [-3.78, 0.0, 3.65], "volume_change_per_unit_strain": 0.61, "defect": {"change_in_formation_energy_meV": [28, 0, -61], "mean_distance_from_Al_to_its_10_nearest_Si_Å": [2.654, 2.661, 2.668]}}}, "run_times": ["PBEsol relaxation, in the DFT code (108 atoms): 14 s on 32 vCPUs (AMD EPYC).", "PBEsol relaxation and search for lower states of the perfect supercell, in the DFT code (108 atoms): 67 s on 32 vCPUs (AMD EPYC).", "PBEsol relaxation and search for lower states, in the DFT code (108 atoms): 96 s on 32 vCPUs (AMD EPYC).", "PBEsol relaxations and searches for lower states under strain of the perfect supercell, in the DFT code, 3 runs (108 atoms): 133 to 243 s each on 32 vCPUs (AMD EPYC).", "PBEsol relaxations and searches for lower states under strain, in the DFT code, 3 runs (108 atoms): 183 to 377 s each on 32 vCPUs (AMD EPYC).", "r²SCAN relaxation and search for lower states of the perfect supercell, in the DFT code (108 atoms): 162 s on 32 vCPUs (AMD EPYC).", "r²SCAN relaxation and search for lower states, in the DFT code (108 atoms): 198 s on 32 vCPUs (AMD EPYC).", "RPBE relaxation and search for lower states of the perfect supercell, in the DFT code (108 atoms): 75 s on 32 vCPUs (AMD EPYC).", "RPBE relaxation and search for lower states, in the DFT code (108 atoms): 110 s on 32 vCPUs (AMD EPYC)."]}